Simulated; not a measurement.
{"film": "amorphous In–Ga–Zn oxide (In:Ga:Zn = 3:1:1)", "defect": "one added H", "method": "Plane-wave PAW DFT in VASP 6.6.1, with the potentials In_d, Ga_d_GW, Zn, O and H, at 450 eV, in a periodic amorphous cell of about 72 metal atoms, made self-consistent at the one k-point (¼, ¼, ¼). Each run begins with a rough one in PBEsol, which in a charged cell gives a BRMIX warning, as it starts from neutral atoms. Every run is a single point at a structure that r²SCAN relaxed in our DFT code, in a cell that a learned potential had quenched. A defect's structure is a minimum from a search about one site. It needn't be the lowest there, nor its charge the stable one. The cell has one defect for about 100 O, and a uniform background cancels any charge. Its O are matched to the perfect film's by the least movement, which also names any vacant site, and a distance from the defect is from the nearest of that site and its H. r²SCAN and LAK are meta-GGAs, and HSE06 is a screened hybrid. A shift is a core electron's binding energy, as XPS sees it, less its element's mean in the perfect cell. An initial-state shift has no hole, and is that of the depth of r²SCAN's 1s level, for the metals too. A shift with the hole comes from the cost in total energy of taking an electron from one atom's O 1s, In 3d, Ga 2p or Zn 2p shell and out of the cell, while the valence electrons relax, without spin, and the atoms and the other core electrons are held. That cost less the 1s level's depth is set against its mean over eight O, or two atoms of that metal, drawn at random from the perfect cell, and the difference is added to the initial-state shift. A defect's cell is aligned with the perfect one on the levels of the half of the atoms that lie furthest from the defect. The atoms described are any hydroxyl's O, the nearest metal to any H on metal and, where electrons are trapped, the nearby metal or pair of metals whose spheres gain most s electrons in r²SCAN. Beside an H, those must also match the metals that hold the electrons in our DFT code. If that leaves no O or no metal, the most changed one is added, which is that within 4 Å whose 1s level the defect moves most, up or down. In, Ga and Zn count as bonded to O within 2.65, 2.35 and 2.5 Å, and to H within 2.45, 2.2 and 2.25, and H to O within 1.3.", "film's_making": "The film is modelled by 8 cubic, periodic and stoichiometric cells of 168 atoms, with no surface and no hydrogen of their own. A learned potential cooled each from a melt, at 10 K/ps from 1,900 to 700 K, at no pressure. r²SCAN relaxed the cells to zero pressure, though a cube keeps a shear stress of about 1 GPa, and aged them: it put a vacancy (neutral, and +2) or a proton at each O, or a hydride beside each metal atom, relaxed, undid that and relaxed again, and kept any form that was over 0.04 eV lower with no O–O or metal–metal bond. A wider search can still find lower ones. A sputtered or ALD film isn't made so, and its structure may differ.", "known_errors": "An initial-state shift can have the wrong sign beside a defect: in our first 450 or so defects, r²SCAN's hole added 0.4 to 1.0 eV at a hydroxyl, and took 0.3 to 1.0 eV from a metal with trapped electrons, 0.2 ± 0.1 from a hydride's metal and 0.1 ± 0.2 from an O beside a vacancy. Beside a charged defect that was alone, with no free carriers, the shifts would be roughly 0.2 eV higher for each positive charge and lower for each negative one, which can be 100% of them, and that isn't added. The few drawn atoms leave the zero of the shifts with a hole unsure by about 0.04 eV, or 8% of a shift of 0.5 eV. In five defects' cells, a cutoff of 600 eV or four k-points moved r²SCAN's shifts by at most 0.01 eV, or 2% of their mean size. Between gases, such shifts were within about 5% of those of PySCF with all electrons, though each metal had only two or three gases. No larger cell was tried, and no second code has repeated a film.", "lab_check": "Against hydroxyls' measured O 1s shifts in eight crystalline hydroxides and oxyhydroxides, r²SCAN's were 14% (0.16 eV) off on average, mostly too small, which passes our bar of 25%. LAK's and HSE06's were 12% off. In amorphous InGaZnO₄, ZnGa₂O₄ and ZnAl₂O₄, seven separations of O 1s from a metal's line, less the same in that metal's own oxide, were 92% (0.23 eV) off in r²SCAN, which misses that bar, though the sources themselves scatter by 0.1 to 0.3 eV. The shifts of metal–metal bonds in GaSe and InSe had the right sign and were 33% too small, but are too few for a test. No shift at a vacancy or a hydride was checked.", "series": "XPS shifts: added H atoms in amorphous In–Ga–Zn oxide (In:Ga:Zn = 3:1:1)", "cell": {"name": "cell 6, site 71", "atoms_with_no_defect": "In42 Ga14 Zn14 O98", "side_Å": 13.04, "film's_density_g/cm³": 6.27}, "charge": "+1", "hydrogen_is": "a hydroxyl", "atoms_within_4_Å_of_the_defect_or_described_below,_by_their_numbers_in_this_cell,_xyz_in_Å": "H 168: 0.00 0.00 0.00; O 71: -0.43 -0.64 -0.67; O 141: 0.75 0.72 1.02; In 0: 2.07 1.32 -0.41; Ga 42: -1.96 -0.21 -1.67; Zn 69: -0.88 1.40 2.02; In 27: -1.75 -1.76 0.87; In 23: 1.70 -0.96 1.92; O 134: -1.66 -0.25 2.28; Zn 63: 0.44 -2.30 -1.73; O 111: 0.81 2.01 -1.96; O 140: 0.21 -2.47 1.61; O 75: -1.65 2.68 0.80; O 147: 3.17 -0.98 0.47; O 113: -3.24 -0.74 -0.52; O 121: -1.19 -3.13 -0.65; O 101: -2.20 1.55 -2.15; In 24: -1.16 3.06 -1.25; O 95: 1.52 -1.07 -3.00; O 73: -1.35 -0.72 -3.28; In 21: 0.28 0.62 -3.68; O 114: 2.61 2.91 0.83", "atoms": [{"line": "O 1s of atom 71", "is": "a hydroxyl's O", "neighbours_(and_how_many_O_each_metal_has)": "Ga at 1.88 Å (4 O), Zn at 2.15 Å (5 O), In at 2.32 Å (6 O); H at 1.023 Å", "from_the_defect_Å": 1.02, "in_the_perfect_film": "Ga at 1.86 Å (4 O), Zn at 2.06 Å (5 O), In at 2.34 Å (6 O), In at 2.48 Å (5 O)", "moved_from_there_Å": 0.28, "initial-state_shift_in_r²SCAN_eV": 0.57, "of_which_the_change_from_the_perfect_film_eV": 0.73, "shift_with_the_hole_eV": {"r²SCAN": 1.19, "LAK": 1.29, "HSE06": 1.18}}, {"line": "Ga 2p of atom 42", "is": "the most changed metal within 4 Å", "neighbours": "O at 1.80, 1.80, 1.84 and 1.88 Å; nearest metal Ga at 2.92 Å", "from_the_defect_Å": 2.58, "in_the_perfect_film": "O at 1.82, 1.83, 1.85 and 1.86 Å; nearest metal In at 2.86 Å", "moved_from_there_Å": 0.21, "initial-state_shift_in_r²SCAN_eV": -0.03, "of_which_the_change_from_the_perfect_film_eV": 0.23, "shift_with_the_hole_eV": {"r²SCAN": 0.0, "LAK": 0.02, "HSE06": -0.01}}], "other_atoms_within_4_Å": {"columns": "the atom (and its neighbours), its distance from the defect in Å, its initial-state shift in r²SCAN, and the change in that from the perfect film, in eV", "rows": ["O 141 (In2Zn, was In3Zn) 1.45 0.24 0.35", "In 0 (4 O, was 5 O) 2.49 0.35 0.11", "Zn 69 (4 O) 2.61 -0.30 0.20", "In 27 (6 O) 2.63 -0.11 0.20", "In 23 (5 O) 2.74 0.14 0.19", "O 134 (In2Zn) 2.83 -0.32 0.27", "Zn 63 (5 O) 2.91 0.12 0.08", "O 111 (In4) 2.92 0.65 0.14", "O 140 (In4) 2.96 0.13 0.02", "O 75 (In2Zn2) 3.25 0.31 0.24", "O 147 (In3) 3.35 -0.02 0.12", "O 113 (InGa2) 3.37 0.07 0.23", "O 121 (In3Zn) 3.41 0.12 0.07", "O 101 (InGa2) 3.44 0.19 0.17", "In 24 (6 O) 3.50 -0.02 0.17", "O 95 (In3Zn) 3.53 0.14 0.02", "O 73 (InGaZn) 3.62 -0.19 -0.02", "In 21 (5 O) 3.74 0.47 0.01", "O 114 (In3Ga) 3.99 0.33 0.53"]}, "initial-state_shifts_in_r²SCAN_of_the_cell's_97_O_other_than_a_hydroxyl's": {"mean_change_from_the_perfect_film_of_the_12_within_4_Å_eV": 0.18, "greatest_eV": {"here": 0.79, "at_the_same_sites_in_the_perfect_film": 0.77}, "number_over_+0.8_eV": {"here": 0, "at_the_same_sites_in_the_perfect_film": 0}}, "rough_addition_to_the_shifts_beside_the_defect_if_it_were_alone,_with_no_background_or_free_carriers,_as_a_point_charge_in_the_film's_calculated_static_permittivity_eV": 0.18, "mean_seconds_for_one_hole_on_16_vCPUs,_with_the_last_two_starting_from_r²SCAN's_orbitals": {"the start in PBEsol": 210, "r²SCAN": 340, "LAK": 529, "HSE06": 2200}, "run_times": ["r²SCAN ground state, with core levels and field gradients, in VASP, 2 runs (168 to 169 atoms): 613 to 889 s each on 16 vCPUs (Intel Xeon).", "single points with a core hole in r²SCAN, then LAK, then HSE06, in VASP, 2 runs (169 atoms): 2,772 to 3,792 s each on 16 vCPUs (AMD EPYC).", "LAK ground state, with core levels and field gradients, in VASP (169 atoms): 700 s on 16 vCPUs (Intel Xeon).", "HSE06 ground state, with core levels and field gradients, in VASP (169 atoms): 2,906 s on 16 vCPUs (AMD EPYC)."]}